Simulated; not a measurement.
{"formula": "La2Pd3Cu", "space_group": "Pmm2", "property": "Bader charges", "method": {"name": "r²SCAN, with Bader's analysis of the density", "program": "our DFT code", "known_error": "In our tests on over 100 crystals, our DFT code's and VASP's mean charges of an element differed by 0.01 e in the median, and by about 0.3 e at most, in perchlorates, where our DFT code's match a calculation with all the electrons."}, "notes": ["Sites are numbered by element in the order of the structure's list, and are given only where an element's atoms differ by 0.05 e or more.", "A Bader charge is not an oxidation state: in a salt it's usually smaller, and in an alloy it also counts how the atoms share the space.", "Our own script averages the atoms' charges, and gives any maximum of the density on a bond between two like atoms of a non-metal or metalloid to those atoms.", "Electrons between the atoms, as in an electride, count as an atom's unless the density has a maximum there."], "structure": {"cell": {"a": 3.844, "b": 4.409, "c": 7.819}, "sites": [["La", "1a", 0, 0, 0], ["La", "1b", 0, 0.5, 0.4861], ["Pd", "1c", 0.5, 0, 0.3361], ["Pd", "1c", 0.5, 0, 0.6777], ["Pd", "1d", 0.5, 0.5, 0.1389], ["Cu", "1d", 0.5, 0.5, 0.821]], "relaxed_in": "r²SCAN", "starting_structure": "a calculated one from the Alexandria database"}, "values": {"mean_charges_e": {"La": 1.59, "Pd": -0.93, "Cu": -0.38}, "charges_of_unlike_sites_e": {"Pd1": -0.9, "Pd2": -0.96, "Pd3": -0.94}, "mean_basin_volumes_Å3": {"La": 21.8, "Pd": 23.6, "Cu": 18.2}}, "ground_state": {"method": "r²SCAN", "program": "our DFT code", "energy_above_hull_meV_per_atom": 50, "magnetic_order": "none"}, "run_times": {"this_property": ["Our DFT code, r²SCAN single point with Bader charges (6 atoms, 700 k-points): 37 s on 4 vCPUs (AMD EPYC)."]}}